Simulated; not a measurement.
{"formula": "Gd2Co7", "space_group": "P6_3/mmc", "property": "magnetic ground state among collinear orders", "method": {"name": "r²SCAN", "program": "dft", "known_error": "On metals of V to Ni other than oxides and halides in our tests, it told rightly whether a magnet has a net moment or is an antiferromagnet in 82 of 96, made strong magnets' net moments 14% too large on average, and gave moments to 13 of 22 that have no magnetic order. Its competing phases and elements may have used any of our builds. Put on one zero, their energies agreed within 0.13 meV per atom in nine of ten, but about one magnetic run in fifty ended in another state."}, "notes": ["The moments are spins alone, and a site's is that within a sphere whose radius is about 0.4 of its atom's shortest bond.", "A label such as Gd1 counts that element's sites, in the structure's order.", "The polarisation is averaged over about 0.1 eV.", "Moments that are too large can reverse the polarisation's sign, as they do in iron.", "r²SCAN puts the magnetic metals Cr, Fe and Co too low in energy beside many of their compounds, so one that has been made can seem unstable, most of all where that element is among its competing phases.", "In our tests r²SCAN made most magnetic metals' net moments too large, a few by over half. A weak moment can be several times too large, and even a large one may not be real."], "caution": "Some of these results are doubtful; see the notes after them.", "structure": {"cell": {"a": 5.032, "c": 23.829}, "sites": [["Gd", "4f", "1/3", "2/3", 0.0257], ["Gd", "4f", "1/3", "2/3", 0.1718], ["Co", "2a", 0, 0, 0], ["Co", "4e", 0, 0, 0.1717], ["Co", "4f", "1/3", "2/3", 0.6656], ["Co", "6h", 0.832, 0.664, 0.25], ["Co", "12k", 0.161, 0.322, 0.5878]], "relaxed_in": "r²SCAN", "starting_structure": "a calculated one from the Open Quantum Materials Database"}, "values": {"magnetic_order": "ferrimagnetic", "kind_of_order_is_decided_in_this_method": true, "net_moment_μB_per_formula_unit": 4.26, "magnetisation_T": 0.38, "site_moments_μB": {"Gd1": 7.38, "Gd2": 7.3, "Co1": -1.62, "Co2": -1.88, "Co3": -1.87, "Co4": -1.86, "Co5": -1.71}, "spin_polarisation_at_fermi_level_percent": 68, "list_of_orders": [{"order": "the ground state's order (spins opposed in none of the Co2–Co4 pairs at 2.37 Å, none of the Gd1–Gd1 pairs at 3.14 Å, none of the Gd1–Gd2 pairs at 3.49 Å and all of the Co2–Gd2 pairs at 2.91 Å)", "energy_meV_per_magnetic_atom": -79}, {"order": "spins opposed in none of the Co2–Co4 pairs at 2.37 Å, all of the Gd1–Gd1 pairs at 3.14 Å, half of the Gd1–Gd2 pairs at 3.49 Å and all of the Co2–Gd2 pairs at 2.91 Å", "energy_meV_per_magnetic_atom": -57}, {"order": "spins opposed in none of the Co2–Co4 pairs at 2.37 Å, half of the Gd1–Gd1 pairs at 3.14 Å, 1/4 of the Gd1–Gd2 pairs at 3.49 Å and half of the Co2–Gd2 pairs at 2.91 Å", "energy_meV_per_magnetic_atom": -52}, {"order": "parallel spins", "energy_meV_per_magnetic_atom": 0}, {"order": "spins opposed in all of the Co2–Co4 pairs at 2.37 Å, all of the Gd1–Gd1 pairs at 3.14 Å, none of the Gd1–Gd2 pairs at 3.49 Å and all of the Co2–Gd2 pairs at 2.91 Å", "energy_meV_per_magnetic_atom": 43}]}, "measured": ["Measured on Gd2Co7 (phase not stated): saturation moment per atom 0.267 μB.", "Measured on Gd2Co7 (phase not stated): saturation moment per atom 0.267 μB (4.2 K, crystalline compound)."], "ground_state": {"method": "r²SCAN", "program": "dft", "energy_above_hull_meV_per_atom": 4}, "notes_on_the_results": {"notes": ["By their coarse meshes of k-points, the list's energies can be several meV off.", "Spins are parallel out to 2.60 Å, and opposed in all of the Co2–Gd2 pairs at 2.91 Å and in none of the Co2–Co3 pairs at 2.91 Å.", "This is the lowest state found from 86 collinear starts. The list's distances and energies, per Gd or Co atom, are from rougher runs with fewer k-points, on the structure relaxed from parallel spins. With the two compared states relaxed and with the full k-points, this state lies 40 meV per Gd or Co atom below the state that parallel spins led to. The list leaves out further states, from −51 up."]}}